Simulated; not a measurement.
{"formula": "Ca2[B3O4(OH)4]Cl", "space_group": "P2_1/c", "property": "electric field gradients and quadrupole couplings", "method": {"name": "r²SCAN", "program": "dft", "known_error": "In our tests on 74 crystals, 83 quadrupole couplings of various elements lay typically 10% from the measured ones, and within 25% four times in five, though small ones can be far off."}, "notes": ["The gradients are for atoms at rest. Vzz is the tensor's principal value of largest size. A coupling is the size of eQVzz/h, for the isotope's tabulated quadrupole moment Q (Stone, IAEA, INDC(NDS)-0833, 2021). A site's number counts its element's sites in the structure's order.", "Our tests had no ²H. Where water or a CH₃, NH₃ or NH₄ group turns, a measured coupling is an average, and can be far smaller.", "The remaining notes are on the crystal's structure and ground state.", "The gap in r²SCAN is typically 20 to 30% too narrow, by our tests."], "caution": "Some of these results are doubtful; see the notes after them.", "values": {"sites": {"Ca1": {"Vzz_1e21_V_per_m2": 2.27, "asymmetry": 0.25, "isotope": "43Ca", "quadrupole_coupling_size_MHz": 2.24, "highest_NQR_line_MHz": 0.476}, "Ca2": {"Vzz_1e21_V_per_m2": 1.49, "asymmetry": 0.89, "isotope": "43Ca", "quadrupole_coupling_size_MHz": 1.47, "highest_NQR_line_MHz": 0.288}, "H1": {"Vzz_1e21_V_per_m2": 4.29, "asymmetry": 0.06, "isotope": "2H", "quadrupole_coupling_size_MHz": 0.297, "highest_NQR_line_MHz": 0.227}, "H2": {"Vzz_1e21_V_per_m2": 3.76, "asymmetry": 0.09, "isotope": "2H", "quadrupole_coupling_size_MHz": 0.26, "highest_NQR_line_MHz": 0.2}, "H3": {"Vzz_1e21_V_per_m2": 4.14, "asymmetry": 0.08, "isotope": "2H", "quadrupole_coupling_size_MHz": 0.286, "highest_NQR_line_MHz": 0.22}, "H4": {"Vzz_1e21_V_per_m2": 3.38, "asymmetry": 0.08, "isotope": "2H", "quadrupole_coupling_size_MHz": 0.233, "highest_NQR_line_MHz": 0.18}, "B1": {"Vzz_1e21_V_per_m2": 0.188, "asymmetry": 0.54, "isotope": "11B", "quadrupole_coupling_size_MHz": 0.185, "highest_NQR_line_MHz": 0.097}, "B2": {"Vzz_1e21_V_per_m2": 2.56, "asymmetry": 0.43, "isotope": "11B", "quadrupole_coupling_size_MHz": 2.52, "highest_NQR_line_MHz": 1.3}, "B3": {"Vzz_1e21_V_per_m2": -0.33, "asymmetry": 0.73, "isotope": "11B", "quadrupole_coupling_size_MHz": 0.319, "highest_NQR_line_MHz": 0.173}, "O1": {"Vzz_1e21_V_per_m2": 12.7, "asymmetry": 0.72, "isotope": "17O", "quadrupole_coupling_size_MHz": 7.89, "highest_NQR_line_MHz": 2.18}, "O2": {"Vzz_1e21_V_per_m2": 8.38, "asymmetry": 0.33, "isotope": "17O", "quadrupole_coupling_size_MHz": 5.19, "highest_NQR_line_MHz": 1.52}, "O3": {"Vzz_1e21_V_per_m2": -5.31, "asymmetry": 0.85, "isotope": "17O", "quadrupole_coupling_size_MHz": 3.29, "highest_NQR_line_MHz": 0.891}, "O4": {"Vzz_1e21_V_per_m2": 8.78, "asymmetry": 0.79, "isotope": "17O", "quadrupole_coupling_size_MHz": 5.43, "highest_NQR_line_MHz": 1.49}, "O5": {"Vzz_1e21_V_per_m2": 11.4, "asymmetry": 0.8, "isotope": "17O", "quadrupole_coupling_size_MHz": 7.05, "highest_NQR_line_MHz": 1.93}, "O6": {"Vzz_1e21_V_per_m2": 8.23, "asymmetry": 0.25, "isotope": "17O", "quadrupole_coupling_size_MHz": 5.1, "highest_NQR_line_MHz": 1.51}, "O7": {"Vzz_1e21_V_per_m2": 12.0, "asymmetry": 0.8, "isotope": "17O", "quadrupole_coupling_size_MHz": 7.43, "highest_NQR_line_MHz": 2.03}, "O8": {"Vzz_1e21_V_per_m2": 10.8, "asymmetry": 0.71, "isotope": "17O", "quadrupole_coupling_size_MHz": 6.68, "highest_NQR_line_MHz": 1.85}, "Cl": {"Vzz_1e21_V_per_m2": -3.38, "asymmetry": 0.49, "Vzz_axis": "at 75° to the line to its nearest atom, an H", "isotope": "35Cl", "quadrupole_coupling_size_MHz": 6.68, "highest_NQR_line_MHz": 3.47}}}, "structure": {"cell": {"a": 7.947, "b": 7.238, "c": 12.554, "beta": 93.71}, "sites": [["Ca", "4e", 0.0175, 0.1424, 0.2013], ["Ca", "4e", 0.4079, 0.6585, 0.7381], ["H", "4e", 0.1563, 0.2087, 0.9065], ["H", "4e", 0.2691, 0.5432, 0.5311], ["H", "4e", 0.3264, 0.2242, 0.116], ["H", "4e", 0.4507, 0.0704, 0.4184], ["B", "4e", 0.1004, 0.7272, 0.5859], ["B", "4e", 0.1701, 0.5872, 0.9285], ["B", "4e", 0.2964, 0.001, 0.6098], ["O", "4e", 0.0559, 0.1703, 0.8652], ["O", "4e", 0.0719, 0.7207, 0.9749], ["O", "4e", 0.1617, 0.5743, 0.8213], ["O", "4e", 0.1775, 0.6255, 0.1527], ["O", "4e", 0.2109, 0.5588, 0.5964], ["O", "4e", 0.2762, 0.0225, 0.4935], ["O", "4e", 0.2825, 0.1839, 0.6627], ["O", "4e", 0.4719, 0.5721, 0.1393], ["Cl", "4e", 0.3965, 0.5625, 0.3855]], "relaxed_in": "r²SCAN", "starting_structure": "a calculated one from the Materials Project"}, "ground_state": {"method": "r²SCAN", "program": "dft", "energy_above_hull_meV_per_atom": 0, "magnetic_order": "none"}, "notes_on_the_results": {"notes": ["By Löwdin's projections, Cl's p orbital along the axis of Vzz holds 1.89 electrons, and the two across it 1.84 each on average. These counts move charge from anions to cations, so they compare only between sites with like neighbours, and to about 0.03 electron. In our tests an imbalance of under 0.2 electron followed the gradient poorly.", "Where the asymmetry is near 1, Vzz's sign and axis say little."]}, "run_times": {"this_property": ["r²SCAN single point with electric field gradients (72 atoms, 60 k-points): 22 s on 16 vCPUs (AMD EPYC).", "r²SCAN single point (72 atoms, 60 k-points): 41 s on 16 vCPUs (AMD EPYC).", "Together these used 17 vCPU-minutes."]}}